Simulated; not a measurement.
{"formula": "TiAt2O7", "space_group": "Cmcm", "property": "relaxed structure and formation energy", "method": {"name": "r²SCAN", "program": "our DFT code", "known_error": "On oxides and halides in our tests, it missed measured formation enthalpies by 0.07 eV per atom and volumes by 1% on average."}, "notes": ["A learned potential took the relaxation's first steps, and DFT finished it. No distortion of lower symmetry was looked for, except any that an order of spins or orbitals brings, so the crystal may be unstable against one.", "The values with spin–orbit coupling rest on a further run, with no atom moved. All the others leave it out. In our tests on six compounds, our DFT code and VASP differed by 0.01 eV per atom on average in the coupling's effect on the formation energy.", "The hull is built from a list of measured and predicted phases of these elements, in the same method. Most of those were relaxed by a learned potential and then loosely by DFT, which in a few left the potential's cell as it was.", "A label such as O1 counts that element's sites, in the structure's order.", "Nearly all the compounds of At from which the hull is built are copies of like elements' compounds, so a missing competing phase is likelier than usual.", "Spin–orbit coupling, left out unless a result names it, is strong in At. In our r²SCAN tests it raised four astatides' formation energies by 0.2 eV per At atom, lowered KAtF₄'s by as much, and narrowed the astatides' gaps by up to 0.9 eV.", "Astatine has no stable isotope, so this crystal is radioactive.", "The gap in r²SCAN is typically 20 to 30% too narrow, by our tests.", "With spin–orbit coupling a gap in r²SCAN is usually too narrow, so it needn't be nearer the real one than the gap without."], "structure": {"cell": {"a": 10.209, "b": 7.859, "c": 7.217}, "sites": [["Ti", "4a", 0, 0, 0], ["At", "8g", 0.2372, 0.2592, 0.25], ["O", "4c", 0, 0.0759, 0.25], ["O", "8g", 0.1803, 0.5328, 0.25], ["O", "16h", 0.1368, 0.1737, 0.5471]], "relaxed_in": "r²SCAN", "before_relaxation": {"source": "a guess, made by putting other elements into another crystal's structure, with its cell estimated from like compounds, by learned potentials and a fit to DFT's volumes", "space_group": "Cmc2_1", "cell": {"a": 10.127, "b": 7.98, "c": 7.265}, "sites": [["Ti", "4a", 0, 0.0012, 0], ["At", "8b", 0.2315, 0.2897, 0.2428], ["O", "4a", 0, 0.0653, 0.2413], ["O", "8b", 0.1364, 0.1722, 0.5364], ["O", "8b", 0.1364, 0.1727, 0.9478], ["O", "8b", 0.1651, 0.4815, 0.7418]]}}, "values": {"formation_energy_eV_per_atom": -1.227, "energy_above_hull_meV_per_atom": 1, "band_gap_eV": 2.37, "gap_is_direct": false, "least_direct_gap_eV": 2.58, "density_g_per_cm3": 6.65, "volume_Å3_per_atom": 14.48, "magnetic_order": "none", "formation_energy_with_spin_orbit_eV_per_atom": -1.11, "band_gap_with_spin_orbit_eV": 1.9, "least_direct_gap_with_spin_orbit_eV": 2.09, "dimensions_of_bonding": 3, "is_polar": false, "nearest_neighbours_Å": {"Ti–O": 1.9, "At–O": 1.97}, "neighbours": {"Ti": "6 O (2 at 1.90 and 4 at 1.98 Å) [TiO₆ octahedron, angles 87 to 93°]", "At": "6 O at 1.97 to 2.47 Å", "O1": "2 Ti at 1.90 Å (143° apart)", "O2": "2 At at 1.97 and 2.23 Å (140° apart)", "O3": "1 Ti at 1.98 Å and 2 At at 2.02 and 2.47 Å"}, "shortest_distances_of_other_pairs_Å": {"Ti–Ti": 3.61}, "lowest_mixture_of_other_formulas": [{"formula": "At2O5", "space_group": "P2_1/c", "share_of_atoms": 0.7, "formation_energy_eV_per_atom": -0.33, "structure_is_by_analogy": true}, {"formula": "TiO2", "space_group": "I4_1/amd", "share_of_atoms": 0.3, "formation_energy_eV_per_atom": -3.326, "structure_is_from": "the Materials Project"}], "energy_above_that_mixture_meV_per_atom": 1}, "notes_on_the_results": {"notes": ["The crystal's relaxation began in space group Cmc2_1 with 20 atoms in the primitive cell, and ended within 0.03 Å of the higher symmetry of space group Cmcm.", "Through its 6 O, Ti shares corners with 2 Ti (Ti–O–Ti 143°) and 8 At. Through its 6 O, At shares edges with 2 At, and corners with 4 Ti and 2 At (At–O–At 140°).", "The formation energy is relative to ω-Ti (lower in r²SCAN than its usual form), solid At₂ (a calculated form, as the solid has never been made) and O₂ molecules.", "The TiO₂ in the mixture lies 14 meV per atom below its usual form, which is in space group P4_2/mnm (COD 9001681).", "No other structure of this formula was found to lie lower.", "No moments survive from a start with parallel spins.", "The band gap is indirect, from Γ to the zone-boundary point k = (1, 0, 0). The least direct gap lies at the zone-boundary point k = (1, 0, 0). Here k is in the reciprocal axes of the conventional cell."]}, "run_times": {"relaxation_and_ground_state": ["The learned potential PET-MAD, first guess at the structure, which DFT may not use (20 atoms): 15 s on 4 vCPUs (AMD EPYC).", "Our DFT code, r²SCAN single point, 3 runs (20 atoms): from 12 s (3×3×3 k-mesh) to 92 s (36 k-points, spin-polarised) on 4 vCPUs (Intel Xeon), summing to 2.3 min.", "Our DFT code, r²SCAN relaxation (20 atoms, 36 k-points, 31 steps): 4.8 min on 16 vCPUs (Intel Xeon).", "Our DFT code, r²SCAN single point with band energies (20 atoms, 36 k-points, bands at 53 k-points): 14 s on 16 vCPUs (Intel Xeon).", "Our DFT code, r²SCAN single point with band energies (20 atoms, 36 k-points, bands at 15 k-points): 26 s on 4 vCPUs (Intel Xeon).", "Our DFT code, r²SCAN+SOC single point with band energies, 2 runs (20 atoms, 3×3×3 k-mesh): 83 s (bands at 10 k-points) and 11 min (with a search for the band edges over many further k-points) on 16 vCPUs (Intel Xeon).", "Together these used 4.8 vCPU-hours."]}}